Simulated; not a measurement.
{"formula": "Ca2Al2O5", "space_group": "Fmmm", "property": "refractive index and optical absorption", "method": {"name": "r²SCAN by independent particles, moved to HSE06's gap, without excitons, local fields, phonons or spin–orbit coupling", "program": "dft", "known_error": "In our tests on 54 crystals with direct gaps over 1.2 eV, it missed the refractive index measured below the gap by 3% on average, while Abbe numbers were about a quarter too high, and absorption near the edge was often only half the measured."}, "notes": ["The remaining notes are on the crystal's structure and ground state.", "The crystal lies 28 meV per atom above another structure of this formula, a measured one (COD 9002389) in space group Ima2.", "The gap in r²SCAN is typically 20 to 30% too narrow, by our tests."], "values": {"refractive_index_at_long_wavelengths": 1.75, "electronic_permittivity": 3.06, "refractive_index_at_589_nm": 1.77, "refractive_index_at_589_nm_by_polarisation": {"along a": 1.76, "along b": 1.77, "along c": 1.78}, "birefringence_at_long_wavelengths": 0.026, "birefringence_at_589_nm": 0.027, "abbe_number": 57, "onset_of_direct_absorption_at_1_per_μm_eV": 5.92, "onset_above_band_gap_eV": 0.77, "onset_of_direct_absorption_at_10_per_μm_eV": 6.99, "direct_absorption_at_589_nm_per_μm": 0, "efficiency_of_an_ideal_solar_cell_0.5_μm_thick_by_direct_absorption_percent": 0.0}, "structure": {"cell": {"a": 7.439, "b": 7.616, "c": 14.447}, "sites": [["Ca", "16m", 0, 0.227, 0.1437], ["Al", "8d", 0.25, 0, 0.25], ["Al", "8g", 0.3232, 0, 0], ["O", "8f", 0.25, 0.25, 0.25], ["O", "8h", 0, 0.3356, 0], ["O", "8i", 0, 0, 0.2619], ["O", "16n", 0.2185, 0, 0.1082]], "relaxed_in": "r²SCAN", "starting_structure": "a calculated one from the Alexandria database"}, "ground_state": {"method": "r²SCAN", "program": "dft", "energy_above_hull_meV_per_atom": 28, "magnetic_order": "none"}, "notes_on_the_results": {"notes": ["Every transition is moved up by 0.98 eV, which makes the least direct gap 5.16 eV, as in HSE06. That is also its band gap.", "The transition across r²SCAN's least direct gap, at Γ, is forbidden or nearly so: its Kane energy 2|p|²/m is under 0.01 eV. The first transition at that point whose mean Kane energy is 1 eV or more lies 0.67 eV higher.", "Direct absorption that is under 1 per μm, but can still matter in a thick piece, begins at the least direct gap of 5.16 eV.", "Some polarisation reaches 1 per μm at 5.85 eV, and at 6.16 eV all of them do, a spread of 0.31 eV. By axis, it is first reached at 5.94 eV along a, 5.85 eV along b and 6.16 eV along c.", "Up to 12 eV, the mean ε₂, smoothed, has a peak of 4.6 at 10.7 eV.", "The onsets share the error of HSE06's gap. In our tests on crystals other than halides to which it gave 4 to 6 eV, HSE06 missed 14 measured band gaps by 0.4 eV on average, nearly always too narrow, and 28 edges of absorption by as much, either way."]}, "run_times": {"this_property": ["HSE06 single point (18 atoms, 32 k-points): 8 s on 16 vCPUs (AMD EPYC).", "r²SCAN single point with independent-particle optics, 2 runs (18 atoms, 96 k-points): 15 s (1 k-point for the optics, 50 empty bands) and 2.7 min (68 empty bands) on 4 vCPUs (AMD EPYC).", "Together these used 14 vCPU-minutes."]}}